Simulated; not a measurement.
{"formula": "SbOSe", "space_group": "C2", "property": "band gap", "method": {"name": "HSE06, without phonons or spin–orbit coupling, but for the values that name the coupling", "program": "dft", "known_error": "In our tests on 150 semiconductors to which it gave 1 to 4 eV, HSE06 missed the measured gap by 0.3 eV on average, and was up to about 1 eV too narrow in ionic ones."}, "notes": ["HSE06's band edges were sought on its k-mesh, at points where the ground state's bands lie at or near their edges, and where its own levels pointed to a narrower gap. So a place that symmetry doesn't fix is usually taken from those bands, and is only rough.", "The change that spin–orbit coupling makes to the gap is from HSE06 made self-consistent with it.", "In our tests on 16 gaps under 4 eV, HSE06 with the coupling was 0.2 eV narrower than measured on average, and it can be 1 eV narrower in an ionic crystal.", "Coordinates of k are in the reciprocal axes of the conventional cell."], "values": {"band_gap_eV": 1.48, "gap_type": "indirect", "valence_top_at": "zone-boundary point k = (1, 0, −0.5)", "conduction_bottom_at": "near k = (0.47, 0, 0.01)", "least_direct_gap_eV": 2.03, "least_direct_gap_at": "near k = (0.73, 0, 0.42)", "band_gap_with_spin_orbit_eV": 1.42, "least_direct_gap_with_spin_orbit_eV": 1.91}, "structure": {"cell": {"a": 14.984, "b": 3.969, "c": 4.316, "beta": 98.02}, "sites": [["Sb", "4c", 0.1641, 0, 0.3285], ["O", "4c", 0.2494, 0.8895, 0.7155], ["Se", "4c", 0.07, 0.417, 0.6622]], "relaxed_in": "r²SCAN+rVV10", "starting_structure": "a calculated one from the Alexandria database"}, "ground_state": {"method": "r²SCAN+rVV10", "program": "dft", "energy_above_hull_meV_per_atom": 116, "band_gap_eV": 0.97, "band_gap_with_spin_orbit_eV": 0.91, "magnetic_order": "none"}, "run_times": {"this_property": ["HSE06 single point with band energies, 2 runs (6 atoms): 7 s (35 k-points, bands at 3 k-points) and 26 s (144 k-points, bands at 7 k-points) on 16 vCPUs (AMD EPYC).", "HSE06+SOC single point with band energies (6 atoms, 35 k-points, bands at 3 k-points): 36 s on 16 vCPUs (AMD EPYC).", "Together these used 18 vCPU-minutes."]}}